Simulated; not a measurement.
{"formula": "Ba2AgPuO6", "space_group": "I4/m", "property": "lattice thermal conductivity", "of": {"temperature_K": 300}, "method": {"name": "harmonic phonons by finite displacements in r²SCAN", "program": "Our DFT code for the forces and phonopy 4.13 for the interpolation, with our own scripts for the force constants and sums", "known_error": "In our tests of r²SCAN, 11 of 136 crystals with a measured structure had an imaginary mode, and in 7 crystals whose lowest mode was at 20i to 73i cm⁻¹, VASP's lay within 9 cm⁻¹ of it."}, "notes": ["Wavevectors q are in the reciprocal axes of the conventional cell.", "The vibrations are calculated without spin–orbit coupling, which can shift them with such heavy atoms.", "We haven't tested the vibrations of any compound of Np, Pu, Am or Cm against measurement.", "The remaining notes are on the crystal's structure and ground state.", "A partly filled 5f shell has several states in r²SCAN, and a calculation can end in one that is up to 0.1 eV per atom above the lowest, with another gap and another ranking of the magnetic orders.", "r²SCAN puts the filled 5f levels of plutonium too high and the empty ones too low, so the real gap may be much wider than r²SCAN's, as it was by 1.5 to 2 eV in our tests of three dioxides.", "With spin–orbit coupling a gap in r²SCAN is usually too narrow, so it needn't be nearer the real one than the gap without.", "r²SCAN can choose the wrong magnetic order, or give one to a crystal that really has none."], "caution": "Some of these results are doubtful; see the notes after them.", "values": {"conductivity_W_per_m_K": null}, "structure": {"cell": {"a": 6.03, "c": 8.778}, "sites": [["Ag", "2a", 0, 0, 0], ["Ba", "4d", 0, 0.5, 0.25], ["Pu", "2b", 0, 0, 0.5], ["O", "4e", 0, 0, 0.2704], ["O", "8h", 0.2169, 0.3255, 0]], "relaxed_in": "r²SCAN", "starting_structure": "a calculated one, made by putting other elements into a structure from the Materials Project or the Crystallography Open Database and relaxing it with the learned potential PET-OMat"}, "ground_state": {"method": "r²SCAN", "program": "our DFT code", "energy_above_hull_meV_per_atom": 0, "magnetic_order": "antiferromagnetic"}, "notes_on_the_results": {"notes": ["No conductivity was calculated, since the Boltzmann equation needs every phonon to be real.", "There are imaginary modes at 1 of the 5 wavevectors that were calculated. The lowest calculated mode is 21i cm⁻¹ at q = (1/8, 1/8, 0). It has 50% of its kinetic energy on O, 32% on Ba and 12% on Pu. O moves furthest. So the crystal would probably distort at 0 K, unless zero-point motion prevents it. Heat can make such a structure stable, which harmonic phonons can't show.", "The remaining notes are on the crystal's structure and ground state.", "The ground state's moments on plutonium are the spins alone, without the orbital moments that spin–orbit coupling brings. The real moments on plutonium, and their order, may be quite different, or they may vanish."]}, "run_times": {"this_property": ["Our DFT code, r²SCAN single point, 56 runs (spin-polarised): from 31 s (20 atoms, 108 k-points) to 98 min (160 atoms, 12 k-points) on 16 vCPUs, summing to 13 h.", "Our DFT code, PBEsol+U single point, 4 runs (20 atoms, 36 k-points, spin-polarised): from 32 s (light settings) to 41 s on 4 vCPUs (Intel Xeon), summing to 2.3 min.", "Our DFT code, PBEsol+U single point, 2 runs (20 atoms, spin-polarised): 29 s (150 k-points) and 49 s (256 k-points) on 16 vCPUs (Intel Xeon).", "Our DFT code, PBEsol+U search for the lowest filling of the orbitals, 2 runs (20 atoms, 8 k-points, spin-polarised, light settings): 19 to 65 s each on 4 vCPUs (Intel Xeon).", "Our DFT code, PBEsol+U relaxation, 2 runs (20 atoms, spin-polarised): 46 s (64 k-points, 3 steps) and 66 s (36 k-points, 8 steps) on 16 vCPUs (Intel Xeon).", "Our DFT code, PBEsol+U single point with band energies, 2 runs (20 atoms, 150 k-points, spin-polarised): 26 s (bands at 23 k-points) and 54 s (bands at 85 k-points) on 16 vCPUs (Intel Xeon).", "Our DFT code, PBEsol+U DFPT permittivity and Born charges with their ground state (20 atoms, 72 k-points, 144-point k-mesh for the field's response in a reduced basis, spin-polarised): 5.9 min on 16 vCPUs (Intel Xeon).", "Our DFT code, PBEsol+U DFPT permittivity and Born charges with their ground state (20 atoms, 288 k-points, 1,960-point k-mesh for the field's response in a reduced basis, spin-polarised): 18 min on 32 vCPUs (Intel Xeon).", "phonopy, phonon spectrum and thermal properties from given force constants (10 atoms): 4 s on 4 vCPUs (Intel Xeon).", "phonopy, phonon density of states from given force constants (10 atoms): 4 s on 4 vCPUs (AMD EPYC).", "Together these used 220 vCPU-hours."]}}